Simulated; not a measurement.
{"formula": "BaMnO3", "space_group": "P6_3/mmc", "property": "altermagnetism and spin splitting", "method": {"name": "r²SCAN+U (U = 1.7 eV on Mn)", "program": "dft", "known_error": "Its classing of a given order agreed with a second analysis for all 137 antiferromagnets in our tests, so it is as sure as the calculated order and structure."}, "notes": ["The remaining notes are on the crystal's structure and ground state.", "In our tests on oxides, the gap in r²SCAN with a U missed measured ones by 0.5 eV on average, and was about as often too wide as too narrow.", "r²SCAN+U can choose the wrong magnetic order, or give one to a crystal that really has none."], "structure": {"cell": {"a": 5.682, "c": 18.809}, "sites": [["Ba", "2a", 0, 0, 0], ["Ba", "2b", 0, 0, 0.25], ["Ba", "4f", "1/3", "2/3", 0.1278], ["Mn", "4f", "1/3", "2/3", 0.5531], ["Mn", "4f", "1/3", "2/3", 0.6849], ["O", "6g", 0.5, 0, 0], ["O", "6h", 0.5178, 0.0356, 0.25], ["O", "12k", 0.1866, 0.3732, 0.6205]], "relaxed_in": "r²SCAN+U (U = 1.7 eV on Mn)", "starting_structure": "a measured one from the Crystallography Open Database"}, "values": {"is_altermagnet": false, "largest_spin_moment_within_a_sphere_μB": 2.57, "best_other_order_less_best_altermagnet_meV_per_magnetic_atom": -9.5}, "measured": ["Measured on BaMnO3 (P63cm): ordered moment 1.31 μB (for Mn, at 1.7 K, by neutron diffraction, on a powder)."], "ground_state": {"method": "r²SCAN+U", "program": "dft", "energy_above_hull_meV_per_atom": 0, "magnetic_order": "antiferromagnetic"}, "notes_on_the_results": {"notes": ["In the calculated order, spins are opposed in all of the Mn2–Mn2 pairs at 2.45 Å and in all of the Mn1–Mn2 pairs at 2.48 Å. An element's sites are numbered as they come in the structure. The real crystal's pattern can be another.", "It isn't an altermagnet, since an inversion takes one spin's atoms to the other's, which makes the two spins' bands the same at every k-point. Of the orders that were searched, the best altermagnet lies 9.5 meV per Mn higher. That compares the best order of each sort on the structure and k-points of the search's rougher runs, and so leaves out what each gains by relaxing."]}}